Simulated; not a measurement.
{"formula": "C13H14N3O4P", "space_group": "C2", "property": "electric field gradients and quadrupole couplings", "method": {"name": "r²SCAN+rVV10", "program": "dft", "known_error": "In our tests on 74 crystals, 83 quadrupole couplings of various elements lay typically 10% from the measured ones, and within 25% four times in five, though small ones can be far off."}, "notes": ["The gradients are for atoms at rest. Vzz is the tensor's principal value of largest size. A coupling is the size of eQVzz/h, for the isotope's tabulated quadrupole moment Q (Stone, IAEA, INDC(NDS)-0833, 2021). A site's number counts its element's sites in the structure's order.", "Our tests had no ²H, and no ¹⁴N in a molecule. Where water or a CH₃, NH₃ or NH₄ group turns, a measured coupling is an average, and can be far smaller.", "The remaining notes are on the crystal's structure and ground state.", "In a crystal of molecules, the gap in r²SCAN+rVV10 was typically 35 to 45% narrower than by G₀W₀ in our tests."], "caution": "Some of these results are doubtful; see the notes after them.", "structure": {"cell": {"a": 17.397, "b": 10.15, "c": 7.644, "beta": 110.23}, "sites": [["C", "4c", 0.0068, 0, 0.2613], ["C", "4c", 0.0884, 0.9976, 0.3983], ["C", "4c", 0.1076, 0.0806, 0.9465], ["C", "4c", 0.1189, 0.9459, 0.9249], ["C", "4c", 0.1171, 0.1152, 0.4967], ["C", "4c", 0.1414, 0.8864, 0.4319], ["C", "4c", 0.1691, 0.1582, 0.0672], ["C", "4c", 0.1921, 0.8828, 0.0201], ["C", "4c", 0.195, 0.1253, 0.6262], ["C", "4c", 0.2211, 0.9008, 0.5627], ["C", "4c", 0.2424, 0.0949, 0.1622], ["C", "4c", 0.2473, 0.0165, 0.6589], ["C", "4c", 0.254, 0.9602, 0.1383], ["H", "4c", 0.0015, 0.202, 0.8202], ["H", "4c", 0.0405, 0.8062, 0.737], ["H", "4c", 0.0579, 0.4284, 0.3686], ["H", "4c", 0.0615, 0.5748, 0.8757], ["H", "4c", 0.0636, 0.7378, 0.2857], ["H", "4c", 0.0761, 0.1991, 0.4725], ["H", "4c", 0.1624, 0.6965, 0.3849], ["H", "4c", 0.1601, 0.2623, 0.0853], ["H", "4c", 0.2, 0.7785, 1.0021], ["H", "4c", 0.187, 0.4175, 0.7839], ["H", "4c", 0.1917, 0.5214, 0.2373], ["H", "4c", 0.2147, 0.2162, 0.7025], ["H", "4c", 0.207, 0.6502, 0.7426], ["H", "4c", 0.2376, 0.3173, 0.4136], ["P", "2a", 0, 0.4358, 0], ["P", "2b", 0, 0.5688, 0.5], ["O", "4c", 0.0322, 0.3552, 0.177], ["O", "4c", 0.0354, 0.6487, 0.6776], ["O", "4c", 0.0718, 0.4778, 0.4904], ["O", "4c", 0.0727, 0.5282, 0.9978], ["N", "4c", 0.0292, 0.1099, 0.8291], ["N", "4c", 0.0466, 0.8995, 0.7964], ["N", "4c", 0.1218, 0.7705, 0.3366]], "relaxed_in": "r²SCAN+rVV10", "starting_structure": "a measured one from the Crystallography Open Database"}, "values": {"sites": {"C1": {"Vzz_1e21_V_per_m2": -2.13, "asymmetry": 0.47}, "C2": {"Vzz_1e21_V_per_m2": -1.06, "asymmetry": 0.45}, "C3": {"Vzz_1e21_V_per_m2": -2.63, "asymmetry": 0.18}, "C4": {"Vzz_1e21_V_per_m2": -2.7, "asymmetry": 0.25}, "C5": {"Vzz_1e21_V_per_m2": 2.95, "asymmetry": 0.35}, "C6": {"Vzz_1e21_V_per_m2": 2.68, "asymmetry": 0.97}, "C7": {"Vzz_1e21_V_per_m2": 2.23, "asymmetry": 0.41}, "C8": {"Vzz_1e21_V_per_m2": 2.33, "asymmetry": 0.37}, "C9": {"Vzz_1e21_V_per_m2": 2.23, "asymmetry": 0.13}, "C10": {"Vzz_1e21_V_per_m2": 1.92, "asymmetry": 0.55}, "C11": {"Vzz_1e21_V_per_m2": 2.81, "asymmetry": 0.03}, "C12": {"Vzz_1e21_V_per_m2": 3.65, "asymmetry": 0.05}, "C13": {"Vzz_1e21_V_per_m2": 2.85, "asymmetry": 0.07}, "H1": {"Vzz_1e21_V_per_m2": 2.28, "asymmetry": 0.19, "isotope": "2H", "quadrupole_coupling_size_MHz": 0.157, "highest_NQR_line_MHz": 0.125}, "H2": {"Vzz_1e21_V_per_m2": 2.36, "asymmetry": 0.19, "isotope": "2H", "quadrupole_coupling_size_MHz": 0.163, "highest_NQR_line_MHz": 0.13}, "H3": {"Vzz_1e21_V_per_m2": 2.41, "asymmetry": 0.12, "isotope": "2H", "quadrupole_coupling_size_MHz": 0.166, "highest_NQR_line_MHz": 0.13}, "H4": {"Vzz_1e21_V_per_m2": 2.63, "asymmetry": 0.12, "isotope": "2H", "quadrupole_coupling_size_MHz": 0.182, "highest_NQR_line_MHz": 0.142}, "H5": {"Vzz_1e21_V_per_m2": 3.62, "asymmetry": 0.2, "isotope": "2H", "quadrupole_coupling_size_MHz": 0.25, "highest_NQR_line_MHz": 0.2}, "H6": {"Vzz_1e21_V_per_m2": 2.86, "asymmetry": 0.08, "isotope": "2H", "quadrupole_coupling_size_MHz": 0.197, "highest_NQR_line_MHz": 0.152}, "H7": {"Vzz_1e21_V_per_m2": 3.7, "asymmetry": 0.17, "isotope": "2H", "quadrupole_coupling_size_MHz": 0.255, "highest_NQR_line_MHz": 0.203}, "H8": {"Vzz_1e21_V_per_m2": 2.86, "asymmetry": 0.08, "isotope": "2H", "quadrupole_coupling_size_MHz": 0.198, "highest_NQR_line_MHz": 0.152}, "H9": {"Vzz_1e21_V_per_m2": 2.88, "asymmetry": 0.07, "isotope": "2H", "quadrupole_coupling_size_MHz": 0.199, "highest_NQR_line_MHz": 0.153}, "H10": {"Vzz_1e21_V_per_m2": 2.85, "asymmetry": 0.07, "isotope": "2H", "quadrupole_coupling_size_MHz": 0.197, "highest_NQR_line_MHz": 0.151}, "H11": {"Vzz_1e21_V_per_m2": 2.72, "asymmetry": 0.05, "isotope": "2H", "quadrupole_coupling_size_MHz": 0.188, "highest_NQR_line_MHz": 0.144}, "H12": {"Vzz_1e21_V_per_m2": 2.94, "asymmetry": 0.07, "isotope": "2H", "quadrupole_coupling_size_MHz": 0.203, "highest_NQR_line_MHz": 0.156}, "H13": {"Vzz_1e21_V_per_m2": 2.86, "asymmetry": 0.05, "isotope": "2H", "quadrupole_coupling_size_MHz": 0.198, "highest_NQR_line_MHz": 0.151}, "H14": {"Vzz_1e21_V_per_m2": 2.83, "asymmetry": 0.09, "isotope": "2H", "quadrupole_coupling_size_MHz": 0.196, "highest_NQR_line_MHz": 0.151}, "P1": {"Vzz_1e21_V_per_m2": -3.23, "asymmetry": 0.84}, "P2": {"Vzz_1e21_V_per_m2": -2.73, "asymmetry": 0.84}, "O1": {"Vzz_1e21_V_per_m2": 8.14, "asymmetry": 0.4, "isotope": "17O", "quadrupole_coupling_size_MHz": 5.04, "highest_NQR_line_MHz": 1.47}, "O2": {"Vzz_1e21_V_per_m2": 8.54, "asymmetry": 0.35, "isotope": "17O", "quadrupole_coupling_size_MHz": 5.29, "highest_NQR_line_MHz": 1.55}, "O3": {"Vzz_1e21_V_per_m2": 11.1, "asymmetry": 0.78, "isotope": "17O", "quadrupole_coupling_size_MHz": 6.89, "highest_NQR_line_MHz": 1.89}, "O4": {"Vzz_1e21_V_per_m2": 11.4, "asymmetry": 0.82, "isotope": "17O", "quadrupole_coupling_size_MHz": 7.05, "highest_NQR_line_MHz": 1.92}, "N1": {"Vzz_1e21_V_per_m2": -4.67, "asymmetry": 0.81, "Vzz_axis": "at 88° to the line to its nearest atom, an H", "isotope": "14N", "quadrupole_coupling_size_MHz": 2.31, "highest_NQR_line_MHz": 2.2}, "N2": {"Vzz_1e21_V_per_m2": -4.72, "asymmetry": 0.75, "Vzz_axis": "at 90° to the line to its nearest atom, an H", "isotope": "14N", "quadrupole_coupling_size_MHz": 2.33, "highest_NQR_line_MHz": 2.18}, "N3": {"Vzz_1e21_V_per_m2": -8.59, "asymmetry": 0.26, "Vzz_axis": "at 77° to the line to its nearest atom, an H", "isotope": "14N", "quadrupole_coupling_size_MHz": 4.25, "highest_NQR_line_MHz": 3.46}}}, "ground_state": {"method": "r²SCAN+rVV10", "program": "dft", "energy_above_hull_meV_per_atom": 148, "magnetic_order": "none"}, "notes_on_the_results": {"notes": ["By Löwdin's projections, N1's p orbital along the axis of Vzz holds 1.50 electrons, and the two across it 1.25 each on average; N2's p orbital along the axis of Vzz holds 1.50 electrons, and the two across it 1.25 each on average; N3's p orbital along the axis of Vzz holds 1.70 electrons, and the two across it 1.27 each on average. These counts move charge from anions to cations, so they compare only between sites with like neighbours, and to about 0.03 electron. In our tests such counts followed large changes of a gradient, but not always those of about 10%.", "Where the asymmetry is near 1, Vzz's sign and axis say little."]}, "run_times": {"this_property": ["r²SCAN+rVV10 single point with electric field gradients (70 atoms, 60 k-points): 24 s on 16 vCPUs (AMD EPYC).", "r²SCAN+rVV10 single point (70 atoms, 60 k-points): 33 s on 16 vCPUs (AMD EPYC).", "Together these used 15 vCPU-minutes."]}}